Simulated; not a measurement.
{"formula": "K2Te3", "space_group": "Pnma", "property": "lattice thermal conductivity", "of": {"temperature_K": 600}, "method": {"name": "the phonons' Boltzmann equation with three-phonon, four-phonon and isotope scattering, and wave-like tunnelling between branches, on forces from r²SCAN+rVV10", "program": "The DFT code, phono3py 4.13 and FourPhonon 1.3, with our own scripts for the force constants", "known_error": "In our tests near 300 K, some in PBEsol, crystals that were too anharmonic for this method or had imaginary modes came out at 0.3 to 4 times the measured value."}, "notes": ["An element's sites are numbered in the order in which the structure lists them.", "Wavevectors q are in the reciprocal axes of the conventional cell.", "The values leave out spin–orbit coupling.", "The remaining notes are on the crystal's structure and ground state.", "Without spin–orbit coupling, a narrow gap in r²SCAN+rVV10 of a compound of Sb, Te, Hg or Tl can be too wide as well as too narrow."], "caution": "Some of these results are doubtful; see the notes after them.", "structure": {"cell": {"a": 15.983, "b": 10.077, "c": 4.569}, "sites": [["K", "8d", 0.1232, 0.0296, 0.2199], ["Te", "4c", 0.0169, 0.25, 0.696], ["Te", "4c", 0.2392, 0.25, 0.7915], ["Te", "4c", 0.3767, 0.25, 0.1882]], "relaxed_in": "r²SCAN+rVV10", "starting_structure": "a measured one from the Crystallography Open Database"}, "values": {"conductivity_W_per_m_K": null}, "ground_state": {"method": "r²SCAN+rVV10", "program": "dft", "energy_above_hull_meV_per_atom": 0, "magnetic_order": "none"}, "notes_on_the_results": {"notes": ["The conductivity isn't settled, since in displacements as large as thermal motion's at 600 K the cubic forces are 39.9% of the harmonic ones, and we trust force constants of the lattice at rest only up to 30%. The fitted force constants give no imaginary phonon.", "Its phonons' widths are on average 11.6% of their frequencies, where we trust this perturbation theory only up to 8%. The solution itself came to 0.32 W/(m K), as a mean over directions. That and the figures below may be far off, and count as no values. In our tests, crystals that were too anharmonic mostly came out at 0.4 to 0.9 times their measured conductivities, but CuI at 4 times. The force constants were fitted to the forces in 70 randomly displaced supercells, with Born charges found by perturbation theory with r²SCAN.", "By direction, the solution came to 0.34 W/(m K) along a, 0.30 along b and 0.31 along c.", "The heat capacity is 1.12 MJ/(m³ K). In displacements as large as classical thermal motion's, the cubic forces are 40% of the harmonic ones. The strongest bonds set that figure, which says little of a loosely held atom. Over all the modes, most of which carry little heat, the phonons' widths are on average 11.6% of their frequencies. Four-phonon collisions make 18% of the scattering of those that carry the heat.", "Half of the heat is carried by phonons below 24 cm⁻¹, and nine tenths below 54, in a spectrum that reaches 165. Half is carried by free paths of over 5.8 nm, in modes that hold 0.88% of the heat capacity. Half is carried by phonons that are faster than 1.5 km/s, and half by those that live longer than 3.4 ps. These medians follow whichever modes still carry the heat, so more scattering can raise them.", "By frequency, 39% of the heat is carried below 20 cm⁻¹, and from there, in steps of 10 cm⁻¹, the shares are 27, 13, 9, 4, 2 and 1%, with 4% above 80. By branch, counted from the lowest at each wavevector, the first 6 carry 24, 18, 23, 5, 6 and 3%, and the other 54 together 22%.", "These are the 8 modes with the largest shares of the heat on this mesh of 273 wavevectors, each with its number of equivalent wavevectors, its frequency, speed and lifetime, and their joint share: branch 3 at q = (0, 1/7, 0), ×2, 14 cm⁻¹, 2.9 km/s, 22 ps, 5.2%; branch 3 at q = (1/3, 0, 0), ×2, 20 cm⁻¹, 2.6 km/s, 9.7 ps, 3.4%; branch 1 at q = (1/3, 1/7, 0), ×4, 14 cm⁻¹, 1.7 km/s, 15 ps, 3.1%; branch 3 at q = (1/3, 1/7, 0), ×4, 23 cm⁻¹, 2.5 km/s, 5.4 ps, 2.5%; branch 1 at q = (1/3, 1/7, 1/13), ×8, 14 cm⁻¹, 1.6 km/s, 7.0 ps, 2.3%; branch 2 at q = (1/3, 1/7, 1/13), ×8, 17 cm⁻¹, 1.7 km/s, 6.1 ps, 2.2%; branch 3 at q = (0, 1/7, 1/13), ×4, 19 cm⁻¹, 2.5 km/s, 5.1 ps, 2.0%; branch 1 at q = (1/3, 0, 1/13), ×4, 13 cm⁻¹, 1.6 km/s, 10 ps, 2.0%. The modes nearest Γ also stand for the longer waves that the mesh misses, so their shares, and those of the lowest frequencies, depend on the mesh. The four-phonon rates are sampled at random, so the lifetime and share of a mode that is scattered mostly that way can be far off.", "It would be 15% higher without four-phonon scattering, the same with one isotope of each element, and the same by relaxation times, which treat every collision as resisting the flow. Tunnelling between modes gives 38% of it, or 0.12 W/(m K), which is left out of the shares of the heat above. Our own correction for the longest sound waves, which phono3py's mesh samples poorly, gives 9% of the conductivity. In grains of 100 nm, whose walls scatter every phonon, it is 0.30 W/(m K), or 94% as much. That includes 0.12 W/(m K) of tunnelling, which was calculated again with the walls' scattering added to the modes' widths. Of the heat in those grains, tunnelling aside, half is carried below 26 cm⁻¹ and nine tenths below 56, and the lowest three branches carry 61%. With tunnelling, the conductivity within such a grain is 0.32 W/(m K) along a, 0.27 along b and 0.30 along c. Tunnelling isn't calculated again for the mean values without four-phonon scattering and with one isotope of each element, but is held at 0.12 W/(m K).", "By the fitted force constants, the lowest optical mode at Γ is 31 cm⁻¹, moving the atoms mostly along c, with 84% of its kinetic energy on Te (40% on Te3 and 26% on Te1) and 16% on K; and the lowest mode of the waves that double the cell, at q = (1/2, 0, 0), is 16 cm⁻¹, moving the atoms mostly along b, with 83% of its kinetic energy on Te (28% on Te1 and 28% on Te3) and 17% on K. Under 40 cm⁻¹ the fit can be off by tens of cm⁻¹, and can hide a weak instability. A mode can be low because its atoms are heavy, so these shares needn't show which atom is held most loosely.", "At 600 K its phonons are strongly damped. Heat then also shifts their frequencies, which is left out, and can change the value by a third or more.", "A separate calculation of its harmonic spectrum, by frozen waves, found no imaginary mode at its own wavevectors.", "The remaining notes are on the crystal's structure and ground state.", "Learned potentials relaxed some other structures of this formula and put them higher, and DFT didn't calculate them, so one may still be lower."]}, "run_times": {"this_property": ["Drawing of randomly displaced supercells: 1 s on 4 vCPUs (AMD EPYC).", "r²SCAN+rVV10 single point, 16 runs: from 51 s (60 atoms, 4 k-points) to 4.6 min (60 atoms, 2×2×2 k-mesh) on 4 vCPUs, summing to 31 min.", "r²SCAN+rVV10 single point, 52 runs: from 13 s (60 atoms, 4 k-points) to 3.4 min (100 atoms, 12 k-points) on 16 vCPUs, summing to 55 min.", "r²SCAN+rVV10 single point, 6 runs (2×2×2 k-mesh): from 4 s (80 atoms) to 4 s (100 atoms) on one H100 GPU, summing to 25 s.", "r²SCAN DFPT permittivity and Born charges with their ground state (20 atoms, 36 k-points, 312-point k-mesh for the density and further k-points of its own for the field's response): 10 min on 16 vCPUs (AMD EPYC).", "phono3py and FourPhonon, phonon Boltzmann transport with three-phonon scattering and randomly sampled four-phonon processes, after a fit of force constants to given forces (20 atoms, 273 three-phonon q-points): 4.6 min on 16 vCPUs (AMD EPYC).", "Together these used 21 vCPU-hours and 25 s of an H100."]}}